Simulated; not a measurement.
{"formula": "CaCo2Si2N", "space_group": "I4/mmm", "property": "magnetic ground state among collinear orders", "method": {"name": "r²SCAN", "program": "dft", "known_error": "On metals of V to Ni other than oxides and halides in our tests, it told rightly whether a magnet has a net moment or is an antiferromagnet in 82 of 96, made strong magnets' net moments 14% too large on average, and gave moments to 13 of 22 that have no magnetic order. Its competing phases and elements may have used any of our builds. Put on one zero, their energies agreed within 0.13 meV per atom in nine of ten, but about one magnetic run in fifty ended in another state."}, "notes": ["The moments are spins alone, and a site's is that within a sphere whose radius is about 0.4 of its atom's shortest bond.", "Moments that are too large can reverse the polarisation's sign, as they do in iron.", "In our tests r²SCAN made most magnetic metals' net moments too large, a few by over half. A weak moment can be several times too large, and even a large one may not be real."], "caution": "Some of these results are doubtful; see the notes after them.", "values": {"magnetic_order": "ferromagnetic", "kind_of_order_is_decided_in_this_method": false, "net_moment_μB_per_formula_unit": 0.65, "magnetisation_T": 0.093, "site_moments_μB": {"Co": 0.29}, "spin_polarisation_at_fermi_level_percent": -14, "list_of_orders": [{"order": "parallel spins", "energy_meV_per_magnetic_atom": 0}, {"order": "spins opposed in 1/5 of the Co–Co pairs at 5.87 Å (0.2 μB on Co)", "energy_meV_per_magnetic_atom": 3.9}, {"order": "no moments", "energy_meV_per_magnetic_atom": 4.5}]}, "structure": {"cell": {"a": 3.711, "c": 11.766}, "sites": [["Ca", "2a", 0, 0, 0], ["Co", "4d", 0, 0.5, 0.25], ["Si", "4e", 0, 0, 0.3533], ["N", "2b", 0, 0, 0.5]], "relaxed_in": "r²SCAN", "starting_structure": "a calculated one, made by putting other elements into a structure from the Materials Project or the Crystallography Open Database and relaxing it with the learned potential PET-OMat"}, "ground_state": {"method": "r²SCAN", "program": "dft", "energy_above_hull_meV_per_atom": 61}, "notes_on_the_results": {"notes": ["By their coarse meshes of k-points, the list's energies can be several meV off.", "The polarisation is averaged over about 0.1 eV, and is negative since it favours the minority spin.", "The magnetic order is undecided, since the lowest states are too close to rank with confidence. One of them has no moments, and the values are for another. DFT often gives a metal weak moments that the real one lacks, so this one's may not be real.", "This is the lowest state found from nine collinear starts. The list's distances and energies, per Co, are from rougher runs with fewer k-points, on the structure relaxed from parallel spins. With the two compared states relaxed and with the full k-points, the best other state, which has no moments, lies 2.1 meV per Co higher."]}}